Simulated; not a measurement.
{"formula": "YZn2Sn2", "space_group": "Cmcm", "property": "relaxed structure and formation energy", "method": {"name": "r²SCAN", "program": "dft", "known_error": "On alloys and other crystals with few anions or none in our tests, it missed measured formation enthalpies by 0.05 eV per atom and volumes by 1.5% on average. Its competing phases and elements may have used any of our builds. Put on one zero, their energies agreed within 0.13 meV per atom in nine of ten, but about one magnetic run in fifty ended in another state."}, "notes": ["A learned potential took the relaxation's first steps, and DFT finished it. No distortion of lower symmetry was looked for, except any that an order of spins or orbitals brings, so the crystal may be unstable against one.", "The values with spin–orbit coupling rest on a further run, with no atom moved. All the others leave it out.", "The hull is built from a list of measured and predicted phases of these elements, in the same method. Most of those were relaxed by a learned potential and then loosely by DFT, which in a few left the potential's cell as it was.", "In our tests the cohesive energies of 22 transition metals missed by 0.4 eV per atom on average, and a compound carries its elements' errors in proportion.", "The states at the Fermi level are averaged over about 0.1 eV.", "A label such as Zn1 counts that element's sites, in the structure's order.", "The formation energy is relative to hcp Y (ferromagnetic in r²SCAN, unlike the real metal; the moments lower that metal by about 40 meV per Y atom), hcp Zn and grey Sn.", "Our list of phases has no other structure of this formula, so none was compared.", "r²SCAN puts grey tin, the reference for Sn, about 0.1 eV per atom too far below white tin, the metal (against the real difference in Mehl et al., arXiv:2010.07168). So a metal's formation energy can be about 0.1 eV too high for each Sn atom, as our fit to measured intermetallics also finds, with a wide scatter. That changes its energy above the hull only where elemental Sn is a competing phase."], "structure": {"cell": {"a": 4.332, "b": 22.576, "c": 4.347}, "sites": [["Y", "4c", 0, 0.1403, 0.25], ["Zn", "4c", 0, 0.5359, 0.25], ["Zn", "4c", 0, 0.9691, 0.25], ["Sn", "4c", 0, 0.3852, 0.25], ["Sn", "4c", 0, 0.75, 0.25]], "relaxed_in": "r²SCAN", "before_relaxation": {"source": "a calculated one from the Alexandria database", "space_group": "Cmcm", "cell": {"a": 4.375, "b": 22.625, "c": 4.382}, "sites": [["Y", "4c", 0, 0.14, 0.25], ["Zn", "4c", 0, 0.537, 0.25], ["Zn", "4c", 0, 0.9681, 0.25], ["Sn", "4c", 0, 0.3816, 0.25], ["Sn", "4c", 0, 0.7494, 0.25]]}}, "values": {"formation_energy_eV_per_atom": -0.374, "energy_above_hull_meV_per_atom": 54, "cohesive_energy_eV_per_atom": 3.09, "band_gap_eV": 0.0, "states_at_fermi_level_per_eV_per_atom": 0.26, "unenhanced_sommerfeld_coefficient_mJ_per_K2_per_mol_of_atoms": 0.61, "density_g_per_cm3": 7.14, "volume_Å3_per_atom": 21.26, "magnetic_order": "none", "formation_energy_with_spin_orbit_eV_per_atom": -0.374, "band_gap_with_spin_orbit_eV": 0.0, "states_at_fermi_level_with_spin_orbit_per_eV_per_atom": 0.26, "dimensions_of_bonding": 3, "is_polar": false, "nearest_neighbours_Å": {"Zn–Zn": 2.58, "Zn–Sn": 2.81, "Sn–Sn": 3.07, "Y–Sn": 3.12}, "neighbours": {"Y": "8 Sn (4 at 3.12, 2 at 3.29 and 2 at 3.30 Å) and 4 Zn (2 at 3.20 and 2 at 3.29 Å) [distorted cuboctahedron]", "Zn1": "8 Zn (2 at 2.64, 2 at 2.71 and 4 at 3.07 Å), 2 Sn at 2.81 Å and 2 Y at 3.20 Å", "Zn2": "8 Zn (2 at 2.58, 2 at 2.64 and 4 at 3.07 Å), 2 Sn at 2.88 Å and 2 Y at 3.29 Å [distorted cuboctahedron]", "Sn1": "4 Zn (2 at 2.81 and 2 at 2.88 Å) and 4 Y at 3.12 Å", "Sn2": "4 Sn at 3.07 Å and 4 Y (2 at 3.29 and 2 at 3.30 Å)"}, "lowest_mixture_of_other_formulas": [{"formula": "YZnSn", "space_group": "P6_3/mmc", "share_of_atoms": 0.52, "formation_energy_eV_per_atom": -0.685, "structure_is_from": "the Materials Project"}, {"formula": "Y2Zn17", "space_group": "R-3m", "share_of_atoms": 0.253, "formation_energy_eV_per_atom": -0.283, "structure_is_from": "the Materials Project"}, {"formula": "Sn", "share_of_atoms": 0.227}], "energy_above_that_mixture_meV_per_atom": 54}, "notes_on_the_results": {"notes": ["No lower state came from starting with parallel or opposed spins."]}, "run_times": {"relaxation_and_ground_state": ["The learned potential PET-MAD, first guess at the structure, which DFT may not use (10 atoms): 11 s on 4 vCPUs (Intel Xeon).", "r²SCAN single point, 8 runs (10 atoms): from 13 s (160 k-points, spin-polarised, light settings) to 32 s (480 k-points) on 4 vCPUs (AMD EPYC), summing to 2.7 min.", "r²SCAN single point, 4 runs (20 atoms, spin-polarised, light settings): from 12 s (80 k-points) to 24 s (144 k-points) on 16 vCPUs (AMD EPYC), summing to 62 s.", "r²SCAN relaxation, 2 runs (10 atoms): 11 s (480 k-points, 3 steps) and 16 s (243 k-points, 6 steps) on 16 vCPUs (AMD EPYC).", "r²SCAN single point with band energies (10 atoms, 243 k-points, bands at 226 k-points): 13 s on 16 vCPUs (AMD EPYC).", "r²SCAN single point with density of states (10 atoms, 100 k-points, 800-point k-mesh for the density of states): 11 s on 16 vCPUs (AMD EPYC).", "r²SCAN+SOC single point with density of states (10 atoms, 100 k-points, 800-point k-mesh for the density of states): 25 s on 16 vCPUs (AMD EPYC).", "Together these used 48 vCPU-minutes."]}}